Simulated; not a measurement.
{"formula": "NaSc3(H2PO3)6(HPO3)2", "space_group": "P-1", "property": "relaxed structure and formation energy", "method": {"name": "r²SCAN", "program": "dft", "known_error": "On oxides and halides in our tests, it missed measured formation enthalpies by 0.07 eV per atom and volumes by 1% on average. Its competing phases and elements may have used one too. Put on one zero, their energies agreed within 0.13 meV per atom in nine of ten, but about one magnetic run in fifty ended in another state."}, "notes": ["The hull is built from a list of measured and predicted phases of these elements, in the same method. Most of those were relaxed by a learned potential and then loosely by DFT, which in a few left the potential's cell as it was.", "In our tests the cohesive energies of 22 transition metals missed by 0.4 eV per atom on average, and a compound carries its elements' errors in proportion.", "The formation energy leaves out zero-point energy, which matters with so much hydrogen.", "A label such as Sc1 counts that element's sites, in the structure's order.", "Our list of phases has no other structure of this formula, so none was compared.", "The gap in r²SCAN is typically 20 to 30% too narrow, by our tests."], "values": {"formation_energy_eV_per_atom": -1.974, "energy_above_hull_meV_per_atom": 0, "cohesive_energy_eV_per_atom": 4.8, "band_gap_eV": 5.74, "gap_is_direct": true, "least_direct_gap_eV": 5.74, "density_g_per_cm3": 2.32, "volume_Å3_per_atom": 11.5, "magnetic_order": "none", "dimensions_of_bonding": 3, "is_polar": false, "nearest_neighbours_Å": {"H–O": 0.98, "H–P": 1.4, "P–O": 1.5, "Sc–O": 2.06, "Na–O": 2.33}, "neighbours": {"Na": "6 O (2 at 2.33, 2 at 2.42 and 2 at 2.44 Å) [NaO₆ octahedron, angles 83 to 97°]", "Sc1 and Sc2": "6 O at 2.06 to 2.14 Å [ScO₆ octahedron, angles 86 to 94°]", "H1, H2, H6 and H7": "1 P at 1.40 Å", "H3": "1 O at 0.98 Å, facing 1 O at 1.85 Å (O–H···O 150°)", "H4 and H5": "1 O at 1.00 Å, facing 1 O at 1.62 to 1.73 Å (O–H···O 172°)", "P1, P2, P3 and P4": "1 H at 1.40 Å and 3 O at 1.50 to 1.59 Å", "O1, O5 and O6": "1 H at 0.98 to 1.00 Å, 1 P at 1.58 to 1.59 Å and 1 Na at 2.33 to 2.44 Å", "O2, O3, O4, O7, O8, O9, O10, O11 and O12": "1 P at 1.50 to 1.54 Å and 1 Sc at 2.06 to 2.14 Å (P–O–Sc 135 to 155°)"}, "lowest_mixture_of_other_formulas": [{"formula": "Sc(H2PO4)3", "space_group": "R3c", "share_of_atoms": 0.495, "formation_energy_eV_per_atom": -2.041, "structure_is_from": "the Materials Project"}, {"formula": "NaScP2O7", "space_group": "P2_1/c", "share_of_atoms": 0.22, "formation_energy_eV_per_atom": -2.84, "structure_is_from": "the Materials Project"}, {"formula": "PH3", "space_group": "Pnma", "share_of_atoms": 0.14, "formation_energy_eV_per_atom": -0.032, "structure_is_from": "our own calculations"}, {"formula": "ScPO4", "space_group": "I4_1/amd", "share_of_atoms": 0.105, "formation_energy_eV_per_atom": -3.164, "structure_is_from": "the Materials Project"}, {"formula": "H2", "share_of_atoms": 0.04}], "energy_above_that_mixture_meV_per_atom": -3}, "structure": {"cell": {"a": 7.393, "b": 9.638, "c": 9.579, "alpha": 115.37, "beta": 100.85, "gamma": 101.48}, "sites": [["Na", "1a", 0, 0, 0], ["Sc", "1g", 0, 0.5, 0.5], ["Sc", "2i", 0.4956, 0.7638, 0.2209], ["H", "2i", 0.0318, 0.4435, 0.8795], ["H", "2i", 0.0533, 0.9244, 0.3976], ["H", "2i", 0.1433, 0.2018, 0.3391], ["H", "2i", 0.2387, 0.2881, -0.011], ["H", "2i", 0.2689, 0.7881, 0.9396], ["H", "2i", 0.4773, 0.4068, 0.3123], ["H", "2i", 0.5033, 0.8596, 0.8011], ["P", "2i", 0.2045, 0.4747, 0.8424], ["P", "2i", 0.215, 1.0047, 0.3749], ["P", "2i", 0.2989, 0.4205, 0.2503], ["P", "2i", 0.3192, 0.8775, 0.772], ["O", "2i", 0.1319, 0.0872, 0.2759], ["O", "2i", 0.1541, 0.4582, 0.6741], ["O", "2i", 0.1736, 0.4027, 0.3532], ["O", "2i", 0.1893, 0.7362, 0.6114], ["O", "2i", 0.2017, 0.2674, 0.0747], ["O", "2i", 0.2477, 0.8777, 0.918], ["O", "2i", 0.2875, 0.8795, 0.2636], ["O", "2i", 0.2979, 0.3501, 0.8541], ["O", "2i", 0.3307, 0.6488, 0.9702], ["O", "2i", 0.3328, 0.5715, 0.2355], ["O", "2i", 0.3369, 0.0425, 0.7882], ["O", "2i", 0.3563, 0.1347, 0.5355]], "relaxed_in": "r²SCAN", "before_relaxation": {"source": "a calculated one from the Materials Project", "space_group": "P-1", "cell": {"a": 7.711, "b": 9.772, "c": 9.807, "alpha": 115.69, "beta": 101.88, "gamma": 101.22}, "sites": [["Na", "1a", 0, 0, 0], ["Sc", "1g", 0, 0.5, 0.5], ["Sc", "2i", 0.497, 0.7625, 0.2184], ["H", "2i", 0.0444, 0.4393, 0.8714], ["H", "2i", 0.0633, 0.9119, 0.3906], ["H", "2i", 0.126, 0.1841, 0.3496], ["H", "2i", 0.2453, 0.2897, 0.0023], ["H", "2i", 0.2659, 0.7886, 0.9328], ["H", "2i", 0.4674, 0.418, 0.3284], ["H", "2i", 0.4854, 0.8503, 0.7915], ["P", "2i", 0.2115, 0.4754, 0.8384], ["P", "2i", 0.2212, 0.9969, 0.3758], ["P", "2i", 0.2972, 0.4315, 0.2593], ["P", "2i", 0.3125, 0.879, 0.7704], ["O", "2i", 0.1364, 0.08, 0.2787], ["O", "2i", 0.1606, 0.4649, 0.674], ["O", "2i", 0.1708, 0.4204, 0.3565], ["O", "2i", 0.1713, 0.7417, 0.6126], ["O", "2i", 0.204, 0.2731, 0.0853], ["O", "2i", 0.2512, 0.8825, 0.9179], ["O", "2i", 0.2974, 0.8794, 0.2665], ["O", "2i", 0.3037, 0.3515, 0.8466], ["O", "2i", 0.3315, 0.6497, 0.9703], ["O", "2i", 0.338, 0.5766, 0.2376], ["O", "2i", 0.3411, 0.0451, 0.7906], ["O", "2i", 0.3521, 0.128, 0.5389]]}}, "notes_on_the_results": {"notes": ["DFT reaches this structure both by itself and after a learned potential has taken the relaxation's first steps. No distortion of lower symmetry was looked for, except any that an order of spins or orbitals brings, so the crystal may be unstable against one.", "Through its 6 O, Na shares corners with 6 P. Through its 6 O, each Sc shares corners with 6 P. Through its 3 O, P1 shares corners with 3 Sc. Through their 3 O, P2 to P4 each share corners with 1 Na and 2 Sc.", "The formation energy is relative to bcc Na, hcp Sc (ferromagnetic in r²SCAN, unlike the real metal; the moments lower that metal by about 40 meV per Sc atom), H₂ molecules, black P (measured enthalpies usually start from red P or else from white P, which lies higher) and O₂ molecules.", "The relaxed crystal is itself among the listed phases, one from the Materials Project, and the Materials Project or the COD lists a sample in its space group.", "No moments survive from a start with parallel spins.", "The band gap is direct, at Γ. The valence bands are as high at a point near k = (0.15, 0.14, −0.28), to within 0.01 eV. Here k is in the reciprocal axes of the conventional cell."]}, "run_times": {"relaxation_and_ground_state": ["The learned potential PET-MAD, first guess at the structure, which DFT may not use (50 atoms): 26 s on 4 vCPUs (AMD EPYC).", "r²SCAN single point, 3 runs (50 atoms): from 21 s (3×3×3 k-mesh, spin-polarised) to 24 s (18 k-points, spin-polarised) on 16 vCPUs (AMD EPYC), summing to 68 s.", "r²SCAN relaxation, 2 runs (50 atoms): 16 s (12 k-points, 8 steps) and 45 s (3×3×3 k-mesh, 9 steps) on 16 vCPUs (AMD EPYC).", "r²SCAN single point with band energies, 2 runs (50 atoms, 3×3×3 k-mesh): 21 s (bands at 39 k-points) and 33 s (bands at 77 k-points) on 16 vCPUs (AMD EPYC).", "Together these used 51 vCPU-minutes."]}}